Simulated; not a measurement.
{"formula": "HfCoSn", "space_group": "P-62m", "property": "magnetocrystalline anisotropy and orbital moments", "method": {"name": "r²SCAN with spin–orbit coupling, in the projected form, by second variation, summed by tetrahedra, without the spins' canting", "program": "dft", "known_error": "On 20 ferromagnetic metals in our tests, given their measured structures and orders, it had the measured easy direction for 16 and the anisotropy constant within a factor of two for 10, but another order can reverse its sign. r²SCAN has no unique form for spins that can tilt. On 60 random magnets with small cells, in the DFT code but with smearing, older PAW data and coarser k-meshes, the spin–orbit part in its multicollinear form, which we trust less, differed from the projected form's by a median of 21%, and had the other sign for 6."}, "notes": ["These values belong to the calculated collinear order, which may well not be the real one, and another order would have others.", "The anisotropy is for 0 K, and includes the dipolar energy. We haven't tested the orbital moments against measurements.", "The remaining notes are on the crystal's structure and ground state.", "r²SCAN puts the magnetic metals Cr, Fe and Co too low in energy beside many of their compounds, so one that has been made can seem unstable, most of all where that element is among its competing phases.", "r²SCAN can give a metal moments that are too large, or that the real one lacks, and can choose the wrong order."], "caution": "Some of these results are doubtful; see the notes after them.", "values": {"anisotropy_constant_MJ_per_m3": -0.041, "anisotropy_energy_meV_per_magnetic_atom": -0.02, "easy_plane_at_right_angles_to": "c", "direction_is_clear_of_the_k_point_error": true, "orbital_moments_μB": {"spins along c": {"Co2": 0.062}, "spins along a": {"Co2": 0.08}}}, "structure": {"cell": {"a": 7.108, "c": 3.544}, "sites": [["Hf", "3f", 0.3943, 0, 0], ["Co", "1a", 0, 0, 0], ["Co", "2d", "1/3", "2/3", 0.5], ["Sn", "3g", 0.7349, 0, 0.5]], "relaxed_in": "r²SCAN", "starting_structure": "a calculated one from the Materials Project"}, "ground_state": {"method": "r²SCAN", "program": "dft", "energy_above_hull_meV_per_atom": 13, "magnetic_order": "antiferromagnetic"}, "notes_on_the_results": {"notes": ["In the calculated order, spins are parallel out to 3.54 Å, and opposed in all of the Co2–Co2 pairs at 4.10 Å and in all at 5.42 Å. An element's sites are numbered as they come in the structure. The real crystal's pattern can be another.", "Spin–orbit coupling is added to the collinear state by second variation. In r²SCAN the spin moments within atomic spheres are Co2 ±1.25 μB.", "The spins lie in the plane at right angles to c. Along c they cost 0.0200 meV per magnetic atom more, so K = −0.041 MJ/m³, to within about 0.015 from the k-points and how they are summed.", "In meV per magnetic atom, the energy along a less that along c is made of −0.0325 from spin–orbit coupling in second variation with smearing, +0.0062 from removing the smearing and +0.0063 from the dipolar fields between the atoms (without a sample's shape). Half the change in each element's spin–orbit energy is Hf +0.0160, Co −0.0953, Sn +0.0525. That splits what two elements cause together equally between them, and would add up to the first part if second order were exact.", "Orbital moments are means over a site's atoms, projected on orthogonalised (Löwdin) atomic orbitals, in second variation, and positive where parallel to the atom's spin.", "The elements' parts nearly cancel, so second variation may be far off a self-consistent result.", "The dipolar part is summed over the spin density of the run without spin–orbit coupling. It leaves out each atom's field on itself, taking an atom to be all the points that lie nearest to it. With touching spheres as the atoms, it would be +0.0069 meV per magnetic atom, in place of +0.0063.", "In its projected form, r²SCAN sees the spin density only along the direction that is being tested, so a tilt of the spins away from that direction has no exchange field. Symmetry lets the spins cant when they lie along some of these directions. The projected form leaves out the energy of that canting, which can exceed the whole anisotropy, and reverse its sign.", "The finest k-mesh has 1,296 points. The directions' energies are summed on it by tetrahedra, which have no smearing but converge more slowly with the k-mesh. The density, the spin and orbital moments and the elements' shares have a Gaussian smearing of 0.1 eV. The PAW data and the cutoff, of 561 eV, are the defaults of the DFT code.", "The remaining notes are on the crystal's structure and ground state.", "The crystal's relaxation began in space group P-62c with 18 atoms in the primitive cell, and ended within 0.03 Å of the higher symmetry of space group P-62m."]}, "run_times": {"this_property": ["r²SCAN single point (18 atoms, 162 k-points, spin-polarised): 53 s on 8 vCPUs (Intel Xeon).", "NumPy and SciPy, dipolar sum over the spin density: 10 s on 8 vCPUs (Intel Xeon).", "r²SCAN single point with force-theorem magnetic anisotropy, continued from the converged state (18 atoms, 162 k-points, 1,296-point k-mesh for the non-self-consistent bands, spin-polarised): 9.6 min on 8 vCPUs (Intel Xeon).", "Together these used 85 vCPU-minutes."]}}